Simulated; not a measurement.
{"formula": "CsCaCuBr4", "space_group": "P2_1/m", "property": "spin–orbit splittings at the band edges", "method": {"name": "r²SCAN with spin–orbit coupling", "program": "dft", "known_error": "In our tests on 11 semiconductors with no atom heavier than tellurium, r²SCAN's split-off energies were typically 5% under the measured ones (in Carrier and Wei, arXiv:cond-mat/0403409), while its gaps are usually too narrow, and its spin splittings have had only one test against measurement (Sakano et al., arXiv:1205.3005)."}, "notes": ["The bands, and so the gap, were made self-consistent with spin–orbit coupling, with no atom moved.", "The crystal has an inversion, which with time reversal keeps every level twofold, so no band's spins are split.", "Coordinates of k are in the reciprocal axes of the conventional cell.", "The remaining notes are on the crystal's structure and ground state.", "r²SCAN binds monovalent Cu in halides too weakly against divalent Cu and the metal, by 0.3 to 0.5 eV for each Cu atom in our tests against measurement. So it makes the real CuCl, CuBr and CuI unstable, and halides with less Cu too stable.", "r²SCAN+rVV10 puts Cu's and Ag's filled d levels too high, so such a compound's gap is typically 1 to 2 eV too narrow, and can close."], "structure": {"cell": {"a": 6.553, "b": 7.316, "c": 9.487, "beta": 108.24}, "sites": [["Cs", "2e", 0.1813, 0.25, 0.446], ["Ca", "2e", 0.6691, 0.25, 0.946], ["Cu", "2e", 0.1168, 0.25, 0.8243], ["Br", "2e", 0.1203, 0.25, 0.0777], ["Br", "2e", 0.758, 0.25, 0.6526], ["Br", "4f", 0.3343, 0.5108, 0.7939]], "relaxed_in": "r²SCAN+rVV10", "starting_structure": "a calculated one from the Alexandria database"}, "values": {"r²SCAN_gap_without_the_coupling_eV": 3.03, "r²SCAN_gap_with_the_coupling_eV": 3.02, "valence_top_at": "zone-boundary point k = (0.5, 0, −0.5)", "conduction_bottom_at": "Γ", "valence_spin_splitting_meV": 0, "valence_spin_splitting_coefficient_α_eV_Å": 0, "conduction_spin_splitting_meV": 0, "conduction_spin_splitting_coefficient_α_eV_Å": 0}, "ground_state": {"method": "r²SCAN+rVV10", "program": "dft", "energy_above_hull_meV_per_atom": 37, "magnetic_order": "none"}, "notes_on_the_results": {"notes": ["Without the coupling, neither edge is a threefold level that lies clear of the other bands, so no split-off energy is given."]}, "run_times": {"this_property": ["r²SCAN single point, 2 runs (14 atoms): 16 s (24 k-points) and 30 s (90 k-points) on 4 vCPUs (Intel Xeon).", "r²SCAN single point with band energies (14 atoms, 24 k-points, bands at 71 k-points): 12 s on 16 vCPUs (Intel Xeon).", "r²SCAN single point with band energies (14 atoms, 24 k-points, bands at 20 k-points): 14 s on 4 vCPUs (Intel Xeon).", "r²SCAN+SOC single point with band energies (14 atoms, 24 k-points, with a search for the band edges over many further k-points): 12 s on 16 vCPUs (AMD EPYC).", "Together these used 10 vCPU-minutes."]}}